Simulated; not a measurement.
{"formula": "Ca2ZrMoO6", "space_group": "P-1", "property": "lattice thermal conductivity", "of": {"temperature_K": 300}, "method": {"name": "harmonic phonons by finite displacements in r²SCAN+U", "program": "Our DFT code for the forces and phonopy 4.13 for the interpolation, with our own scripts for the force constants and sums", "known_error": "In our tests of r²SCAN, 11 of 136 crystals with a measured structure had an imaginary mode, and in 7 crystals whose lowest mode was at 20i to 73i cm⁻¹, VASP's lay within 9 cm⁻¹ of it."}, "notes": ["Wavevectors q are in the reciprocal axes of the conventional cell.", "The remaining notes are on the crystal's structure and ground state.", "The gap in r²SCAN+U may be too narrow, but a U on Mo or W can also open a gap in a crystal that is really a metal.", "r²SCAN+U can choose the wrong magnetic order, or give one to a crystal that really has none."], "structure": {"cell": {"a": 5.569, "b": 5.593, "c": 5.641, "alpha": 60.28, "beta": 60.63, "gamma": 89.71}, "sites": [["Ca", "2i", 0.2547, 0.7566, 0.5182], ["Zr", "1a", 0, 0, 0], ["Mo", "1e", 0.5, 0.5, 0], ["O", "2i", 0.1898, 0.3202, -0.0002], ["O", "2i", 0.2662, 0.7543, 0.0998], ["O", "2i", 0.3068, 0.191, 0.5028]], "relaxed_in": "r²SCAN+U (U = 2.7 eV on Mo)", "starting_structure": "a calculated one from the Alexandria database"}, "values": {"conductivity_W_per_m_K": null}, "ground_state": {"method": "r²SCAN+U", "program": "our DFT code", "energy_above_hull_meV_per_atom": 31, "magnetic_order": "antiferromagnetic"}, "notes_on_the_results": {"notes": ["No conductivity was calculated, since the Boltzmann equation needs every phonon to be real.", "There are imaginary modes at 2 of the 8 wavevectors that were calculated. The lowest calculated mode is 116i cm⁻¹ at q = (1/2, 1/2, 0). It has 61% of its kinetic energy on O and 39% on Ca. O moves furthest. So the crystal would distort at 0 K, unless zero-point motion prevents it. Heat can make such a structure stable, which harmonic phonons can't show."]}, "run_times": {"this_property": ["Our DFT code, r²SCAN+U single point, 151 runs (spin-polarised): from 12 s (20 atoms, 96 k-points) to 1.9 min (40 atoms, 48 k-points) on 16 vCPUs, summing to 85 min.", "Our DFT code, PBEsol+U single point, 4 runs (20 atoms, spin-polarised): from 16 s to 34 s (both of those: 36 k-points) on 4 vCPUs (Intel Xeon), summing to 90 s.", "Our DFT code, PBEsol+U single point (20 atoms, 150 k-points, spin-polarised): 16 s on 16 vCPUs (AMD EPYC).", "Our DFT code, PBEsol+U search for the lowest filling of the orbitals, 2 runs (20 atoms, 12 k-points, spin-polarised, light settings): 13 to 91 s each on 4 vCPUs (Intel Xeon).", "Our DFT code, PBEsol+U relaxation (20 atoms, 36 k-points, spin-polarised, 7 steps): 10 s on 16 vCPUs (AMD EPYC).", "Our DFT code, PBEsol+U single point with band energies, 2 runs (20 atoms, 150 k-points, spin-polarised): 31 s (bands at 143 k-points) and 58 s (bands at 66 k-points) on 16 vCPUs (Intel Xeon).", "Our DFT code, PBEsol+U DFPT permittivity and Born charges with their ground state (20 atoms, 96 k-points, further k-points of its own for the field's response, spin-polarised): 62 s on 16 vCPUs (AMD EPYC).", "phonopy, phonon spectrum and thermal properties from given force constants (10 atoms): 5 s on 4 vCPUs (Intel Xeon).", "phonopy, phonon density of states from given force constants (10 atoms): 3 s on 4 vCPUs (Intel Xeon).", "Together these used 24 vCPU-hours."]}}